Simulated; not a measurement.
{"property": "XPS core-level shifts at a defect", "host": "β-Si₃N₄", "formula": "Si3N4", "space_group": "P6_3/m", "defect": "C on a site of N next to a vacancy of N", "symbol": "C_N–v_N(+2)", "charge": 2, "series": ["Core-level shifts of C in β-Si₃N₄", "Core-level shifts of the host's atoms around a guest on a site of N next to a vacancy of N in β-Si₃N₄"], "method": "Every value is calculated by DFT, and not measured, in the plane-wave PAW program VASP 6.6.1. The cell has 168 sites, on a lattice from r²SCAN in our DFT code, with one mean-value k-point, a cutoff of 410 eV and the PAW files C, N and Si_GW. The start is the lowest state of this charge in an earlier search of many sites, shapes and spins, in r²SCAN and HSE06. Its relaxation is in the meta-GGA r²SCAN, as a closed shell. That state's bonds, charges and core levels are used to choose at most three atoms, within 5.5 Å of the defect. On that structure, r²SCAN, the screened hybrid HSE06 and the GGA PBEsol give each one's binding energy as the difference of two total energies (ΔSCF), without and with a whole core hole. Its electron leaves the cell, the valence electrons relax, and the atoms and the other core electrons are held. The hole has no spin, and there is no spin–orbit coupling. Such an energy holds a constant of the PAW file, so only its shift is given, from a reference in the same supercell. Our own code aligns each cell with the perfect one by its far atoms' core levels, and takes out the potential of a charged defect's images, as Kumagai and Oba's point charges (Phys. Rev. B 89, 195205) in the crystal's calculated static permittivity. Bader charges are from critic2, with the smooth valence density summed in the whole density's basins, so they can differ from all-electron ones. The warm-ups start from neutral atoms' density, which in a charged cell draws a harmless warning from VASP's mixer (BRMIX).", "definitions": "A positive shift is to a higher binding energy. It's that between two peaks of one sample, with one Fermi level, in the limit of few defects. A defect that moves the Fermi level also moves all the peaks together, which isn't counted. A charged defect's own potential is counted, with no screening by free carriers or by a nearby defect of the other sign. The initial-state part is from the Kohn–Sham core level in the ground state, and the screening part is the rest, which is negative where the electrons screen the hole better than at the reference. The final state is the one that an SCF with a closed shell reached, and there are no satellites, widths or intensities. Few atoms lie beside a dilute defect, so a shift doesn't show that its peak could be seen. A small v is a vacancy.", "lab_check": "This method missed its lab check, whose mark was a mean miss of 25%. On 36 shifts of a host's atom with one or two known bonds changed, r²SCAN's mean miss was 0.63 eV, or 56% of the measured shifts' mean size (59% in HSE06 and 52% in PBEsol). Of the 34 that were measured at 0.3 eV or more, it gave 33 the right sign and 1 almost no shift, but it gave the smaller shift of Si–H in silicon the wrong sign. All are lines of O, C, Si, Ge or As, so no metal's line was checked, and none was measured at a lone defect in a bulk crystal. They are of the same bond at a surface, at an interface or in a film, where its strain, screening and charge differ. Our shift was too large in 13 of the 14 where our defect was charged (mostly O–H), and too small in 15 of the 22 where it was neutral. On 6 shifts between two forms of a guest, mostly in heavily doped or implanted samples, r²SCAN's mean miss was 2.55 eV (89%), with every sign right. Most of that miss is from two shifts in SiO₂ between forms of opposite charge, which it made about 2.5 times too large.", "known_error": "In our tests in r²SCAN, a cell about twice as large moved 35 shifts at 16 charged defects by a mean 0.02 eV (1.5% of their mean size) and at most 0.08, and 12 shifts at 6 neutral ones by a mean 0.04 eV (6%) and at most 0.15, at a deep defect in silicon. A cutoff of 600 eV with harder PAW files for the light elements moved 20 shifts by a mean 0.01 eV (0.7%). Like atoms' core levels in the perfect cells differ by up to 0.04 eV, and mostly by under 0.01, so a shift of under 0.1 eV means little. Searching 61 defects again, with three times the random moves, found a lower state at 7 of their 183 stable charges (4%).", "notes": ["In our tests on a few gas molecules, the frozen core of this PAW file for Si made Si 2p shifts about 10% larger than all-electron ΔSCF's in PySCF with bonds to F or Cl, and about 20% with bonds to O."], "lines": [{"line": "C 1s", "atom": "C1", "which": "the defect's own C", "neighbours_in_r²SCAN": "3 Si at 1.68 to 1.78 Å", "Bader_charge_in_r²SCAN_e": -2.68, "against": "the line of C_Si(0) in the same crystal", "shift_eV": {"r²SCAN": -6.57, "HSE06": -6.7, "PBEsol": -6.2}, "agreement_between_methods": "The three methods agree on the sign. They span 0.50 eV, or 8% of their mean size.", "parts_in_r²SCAN_eV": {"initial_state": -6.2, "screening": -0.37}, "alignment_and_images_included_in_r²SCAN_eV": 0.87, "reference_sites_in_r²SCAN": [{"neighbours": "4 N at 1.52 to 1.54 Å", "Bader_charge_e": 1.2}]}, {"line": "Si 2p", "atom": "Si2", "which": "the Si whose bonds the defect changes most, or one of several such, which is on or near a site of its own, 1.7 Å from the nearest part of the defect", "neighbours_in_r²SCAN": "1 C at 1.68 Å and 2 N at 1.69 Å", "Bader_charge_in_r²SCAN_e": 2.81, "against": "the line of Si in the perfect crystal", "agreement_between_methods": "The three methods agree on the sign. They span 0.10 eV, or 39% of their mean size.", "parts_in_r²SCAN_eV": {"initial_state": 0.48, "screening": -0.28}, "alignment_and_images_included_in_r²SCAN_eV": 0.8, "reference_sites_in_r²SCAN": [{"neighbours": "4 N at 1.73 to 1.74 Å", "Bader_charge_e": 3.08}]}, {"line": "N 1s", "atom": "N10", "which": "of the N at and around the defect, the one with the largest initial-state shift, which is on or near a site of its own, 2.8 Å from the nearest part of the defect", "neighbours_in_r²SCAN": "3 Si at 1.66 to 1.77 Å", "Bader_charge_in_r²SCAN_e": -2.29, "against": "the line of N on the same kind of site in the perfect crystal", "shift_eV": {"r²SCAN": 1.75, "HSE06": 1.78, "PBEsol": 1.67}, "shift_from_the_mean_line_of_all_its_sites_eV": {"r²SCAN": 1.85, "HSE06": 1.88, "PBEsol": 1.77}, "agreement_between_methods": "The three methods agree on the sign. They span 0.11 eV, or 6% of their mean size.", "parts_in_r²SCAN_eV": {"initial_state": 1.87, "screening": -0.12}, "alignment_and_images_included_in_r²SCAN_eV": 0.74, "reference_sites_in_r²SCAN": [{"is_this_atom's": true, "share": 0.75, "neighbours": "3 Si at 1.73 to 1.74 Å", "Bader_charge_e": -2.31, "shift_from_the_mean_eV": 0.1}, {"share": 0.25, "neighbours": "3 Si at 1.73 Å", "Bader_charge_e": -2.31, "shift_from_the_mean_eV": -0.3}]}], "structure_in_r²SCAN": {"shape": "One C lies on a 3-fold site of N, with 3 Si at 1.68 to 1.78 Å. A 3-fold site of N is empty, 2.71 Å from the C. The empty site of N is of kind 2 of 2, which has 3 Si at 1.73 Å in the perfect crystal. The site of N that holds C is of kind 1 of 2, which has 3 Si at 1.73 to 1.74 Å in the perfect crystal.", "largest_force_eV_per_Å": 0.02, "triplet_above_the_closed_shell_at_this_structure_and_k_point_eV": 3.01, "nearest_and_most_shifted_atoms": {"columns": "atom, x, y and z (Å from the defect's middle), Bader charge (e), and initial-state shift (eV; C 1s, N 1s and Si 2p) from its own site in the perfect crystal, or for one of the defect's own atoms from its reference", "rows": ["C1 0.704 -1.161 -0.001 -2.68 -6.20", "Si2 -0.977 -1.148 -0.001 +2.81 +0.48", "Si3 1.534 -1.699 -1.480 +3.03 +0.14", "Si4 1.534 -1.698 1.479 +3.03 +0.14", "Si5 1.468 2.102 0.000 +2.96 +1.81", "Si6 -2.657 2.590 -0.001 +2.96 +1.84", "N7 -0.700 1.163 2.754 -2.31 +1.23", "N8 -0.698 1.164 -2.757 -2.31 +1.23", "N9 0.719 3.588 -0.002 -2.29 +1.86", "N10 -3.547 1.193 0.000 -2.29 +1.87", "N11 3.142 -1.047 -1.485 -2.31 +0.64", "N12 3.142 -1.047 1.488 -2.31 +0.64", "N13 1.720 -3.430 1.466 -2.31 +0.54", "N14 1.719 -3.431 -1.472 -2.31 +0.54", "N15 -1.797 -1.094 -1.478 -2.32 +1.14", "N16 -1.797 -1.095 1.477 -2.32 +1.14", "N17 -2.178 3.204 1.467 -2.30 +1.62", "N18 -2.177 3.204 -1.469 -2.30 +1.62", "N19 1.834 1.453 1.482 -2.30 +1.51", "N20 1.834 1.453 -1.483 -2.30 +1.51"]}, "references": {"C_Si(0)": "One C lies on a 4-fold site of Si, with 4 N at 1.52 to 1.54 Å."}, "primitive_cell_Å": ["0.0000 0.0000 -2.9061", "3.8027 -6.5865 0.0000", "-7.6055 0.0000 0.0000"], "supercell_matrix": [[0, 2, 1], [0, 1, -1], [-4, -1, 0]], "nearest_image_Å": 13.2}, "run_times": ["r²SCAN relaxation in VASP, with core levels and a triplet's single point (167 atoms): 574 s on 16 vCPUs (Intel Xeon).", "r²SCAN relaxation of the perfect cell in VASP, with core levels and Bader charges (168 atoms): 447 s on 16 vCPUs (AMD EPYC).", "r²SCAN relaxation in VASP, with core levels, a triplet's single point and Bader charges (168 atoms): 821 s on 16 vCPUs (AMD EPYC).", "r²SCAN single point in VASP, and its Bader charges in critic2, 3 runs (167 to 168 atoms): 222 to 265 s each on 16 vCPUs (AMD EPYC).", "r²SCAN single points without a core hole and with each, in VASP, from a semilocal warm-up, 4 runs (167 to 168 atoms): 382 to 1,507 s each on 16 vCPUs (AMD EPYC).", "HSE06 single point without a core hole, in VASP, from a semilocal warm-up, 3 runs (167 to 168 atoms): 588 to 839 s each on 16 vCPUs (AMD EPYC, Intel Xeon).", "HSE06 single point with a core hole, in VASP, from a semilocal warm-up, 7 runs (167 to 168 atoms): 642 to 1,190 s each on 16 vCPUs (AMD EPYC, Intel Xeon).", "PBEsol single points without a core hole and with each, in VASP, from a semilocal warm-up, 4 runs (167 to 168 atoms): 148 to 356 s each on 16 vCPUs (AMD EPYC, Intel Xeon).", "PBEsol single point without a core hole, in VASP, from a semilocal warm-up (168 atoms): 168 s on 16 vCPUs (AMD EPYC)."]}